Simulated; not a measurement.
{"material": "Al0.75Sc0.25N with Ge on 18.8% of the cation sites and compensating vacancies on 6.25% of the cation sites, stress-free", "series": ["Wurtzites with 9 Ge on cation sites and 3 cation vacancies, in a cell of 48 formula units, stress-free: the host changes", "Al0.75Sc0.25N with 9 X on cation sites and 3 cation vacancies, in a cell of 48 formula units, stress-free: the element X changes", "Al0.75Sc0.25N with 3n Ge on cation sites and n cation vacancies, in a cell of 48 formula units, stress-free: the number n changes"], "method": "Plane-wave PAW DFT in our DFT code, with static nuclei, in a neutral periodic cell of 48 formula units, Al24Sc12Ge9N48. Structures were searched with the learned potential PET-MAD, which also proposed the steps, and relaxed on r²SCAN+rVV10's forces at the k-point (¼, ¼, ¼). Values in r²SCAN, PBEsol and LDA are each relaxed again in that functional, on its own lattice, and HSE06's are single points on the r²SCAN+rVV10 structures. Energies, gaps and charges are taken on four k-points that include Γ, after a search for lower electronic states, which also tries spin in the main method, and in the others if the gap is narrow. A gap is between the last filled and the first empty level there, a defect's included. The smooth cutoff is centred at 570 eV, or 510 eV in HSE06. The cell's size and c/a are free, and it keeps its hexagonal shape. The cations are in one fixed quasi-random arrangement. Coordinations are Hoppe's effective ones, with their weighted bond lengths. The dopants' and vacancies' sites aren't searched again in the reversed state, so it can differ in energy. Uniform reversal is a climbing elastic band on which the columns of atoms along c are held in step. The atoms are otherwise free. A barrier is its top over the starting state. That top wasn't tested for a second unstable direction, so a lower way may lie beside it. The polarisation is half the charge that a reversal moves along c, by Berry phases. Those phases, and the images' and the reversed state's energies, are at (¼, ¼, ¼). The steepest slope is the field along c at which the band's own path would run downhill throughout. Nothing is relaxed in a field, so it only estimates the intrinsic coercive field. Real films switch by nuclei and moving walls, at lower fields. The free path holds no atoms, and its barrier depends on the cell's size. It was searched with PET-MAD, on which its way between the saddles rests. The other methods have only the saddle that is highest in the main one.", "known_errors": ["The checks against measurements give mean differences, for r²SCAN+rVV10 unless another method is named. Our marks were set beforehand. A value's is in brackets, and changes between compositions or stresses have to be within 50% of their size, with 80% going the right way.", "The polarisation, against the remanent one of AlScN, AlBN, AlYN, AlGdN, GaScN and ZnMgO films: 7% off on 15 values (mark 10%); the changes are 37% off; 6 of 6 go the right way. This met our marks.", "The steepest slope of a uniform reversal's energy against its polarisation, in stress-free cells, against alloy films' coercive fields: 4.0 times as large on 9 values (mark 50%). This missed our marks. In clamped AlScN it's 6 times. Films switch by nuclei and moving walls.", "That slope's relative changes, against those of coercive fields: the changes are 39% off; 12 of 14 go the right way. This met our marks.", "Barriers have no measured values. Other dopants weren't checked, nor the effects of vacancies.", "VASP's r²SCAN+rVV10 differs by 1% on 6 barriers (of 228 meV per formula unit on average).", "In undoped crystals, on 24 barriers (of 409 meV per formula unit on average), the differences from the RPA are 3% for r²SCAN+rVV10, 4% for r²SCAN, 8% for PBEsol, 4% for LDA and 2% for HSE06.", "The free path is searched twice, the second time harder, and the lower sound one is kept. ", "Our DFT code warns that the Berry phases' mesh is coarse, but 2×2×4 k-points changed 7 polarisations by 0.2% at most.", "Another quasi-random arrangement of the dopants changed 12 uniform barriers by 4% on average, and 19 meV per formula unit at most."], "starting_state": {"r²SCAN+rVV10": {"a_A": 3.253, "c_A": 4.968, "c_over_a": 1.527, "mean_u": 0.4046, "least_and_most_buckling_of_a_column_A": [-0.04, 0.65], "volume_per_cation_site_A3": 22.76, "by_element": {"Al": {"coordination": 3.9, "bond_A": 1.894, "bader_charge_e": 2.5}, "Ge": {"coordination": 3.9, "bond_A": 1.867, "bader_charge_e": 2.07}, "Sc": {"coordination": 4.1, "bond_A": 2.093, "bader_charge_e": 1.9}, "N": {"coordination": 3.5, "bond_A": 1.918, "bader_charge_e": -2.11}}}, "gap_eV": {"r²SCAN+rVV10": 2.78, "HSE06": 3.62}}, "uniform_reversal": {"by the layered hexagonal structure": {"motion": "Each buckled layer flattens, and buckles the other way.", "barrier_meV_per_formula_unit": {"r²SCAN+rVV10": 160.7, "r²SCAN": 170.9, "PBEsol": 124.6, "LDA": 120.1, "HSE06": 161.6}, "polarisation_uC_per_cm2": {"r²SCAN+rVV10": 109.6, "r²SCAN": 109.8, "PBEsol": 108.7, "LDA": 109.9}, "steepest_slope_as_a_field_there_and_back_MV_per_cm": {"r²SCAN+rVV10": [19.9, 20.9], "r²SCAN": [21.2, 22.6], "PBEsol": [15.7, 16.6], "LDA": [15.5, 16.2]}, "reversed_state's_energy_meV_per_formula_unit": {"r²SCAN+rVV10": 10.7, "r²SCAN": 9.6, "PBEsol": 10.4, "LDA": 11.6}, "r²SCAN+rVV10": {"anions'_mean_travel_against_the_cations_A": 1.021, "effective_charge_of_an_anion_over_that_travel_e": -3.05, "images": {"charge_switched_uC_per_cm2": [0.0, 6.1, 14.4, 27.0, 46.7, 76.6, 113.5, 150.5, 176.8, 194.5, 206.1, 213.8, 219.2], "energy_meV_per_formula_unit": [0.0, 7.9, 29.8, 64.7, 106.1, 144.7, 160.3, 144.3, 111.0, 73.4, 40.0, 18.3, 10.7], "largest_force_left_eV_per_A": 0.03}}, "top": {"r²SCAN+rVV10": {"a_A": 3.397, "c_A": 4.336, "c_over_a": 1.276, "mean_u": 0.5079, "least_and_most_buckling_of_a_column_A": [-0.23, 0.01], "volume_per_cation_site_A3": 21.67, "by_element": {"Al": {"coordination": 4.2, "bond_A": 1.948, "bader_charge_e": 2.51}, "Ge": {"coordination": 4.0, "bond_A": 1.901, "bader_charge_e": 2.11}, "Sc": {"coordination": 4.7, "bond_A": 2.106, "bader_charge_e": 1.89}, "N": {"coordination": 3.9, "bond_A": 1.969, "bader_charge_e": -2.12}}}, "gap_eV": {"r²SCAN+rVV10": 2.42, "HSE06": 3.22}}}}, "lowest_free_path_found": {"search": "PET-MAD relaxed 10 paths, towards 1 reversed state. The one that was kept, by its r²SCAN+rVV10 top, began as the route by the layered hexagonal structure, taken by single columns. It has 20 high summits in PET-MAD, of which r²SCAN+rVV10 refined 1.", "barrier_meV_per_formula_unit": {"r²SCAN+rVV10": 52.5, "r²SCAN": 50.0, "PBEsol": 49.8, "LDA": 51.7, "HSE06": 49.4}, "r²SCAN+rVV10": {"barrier_eV_per_cell": 2.52, "barrier_over_the_lowest_uniform_one": 0.33, "columns_at_the_top": {"under a fifth of the way": 10, "on their way": 2, "over four fifths of the way": 12}}, "top": {"r²SCAN+rVV10": {"a_A": 3.261, "c_A": 5.002, "c_over_a": 1.534, "mean_u": 0.5123, "least_and_most_buckling_of_a_column_A": [-0.67, 0.68], "volume_per_cation_site_A3": 23.03, "by_element": {"Al": {"coordination": 3.9, "bond_A": 1.892, "bader_charge_e": 2.5}, "Ge": {"coordination": 3.8, "bond_A": 1.857, "bader_charge_e": 2.08}, "Sc": {"coordination": 4.1, "bond_A": 2.097, "bader_charge_e": 1.9}, "N": {"coordination": 3.5, "bond_A": 1.916, "bader_charge_e": -2.11}}}, "gap_eV": {"r²SCAN+rVV10": 2.7, "HSE06": 3.53}}}, "changes": {"from": "AlN with Sc on 25% of the cation sites, stress-free", "the barrier to uniform reversal by the layered hexagonal structure, in meV per formula unit": {"r²SCAN+rVV10": 43.3, "r²SCAN": 44.1, "PBEsol": 39.2, "LDA": 40.3, "HSE06": 46.3, "methods_agree_on_the_sign": "yes"}, "the barrier on the lowest free path found, in meV per formula unit": {"r²SCAN+rVV10": -22.7, "r²SCAN": -23.2, "PBEsol": -21.6, "LDA": -21.7, "HSE06": -22.9, "methods_agree_on_the_sign": "yes"}, "the polarisation that reverses by the layered hexagonal structure, in μC/cm²": {"r²SCAN+rVV10": -7.3, "r²SCAN": -7.5, "PBEsol": -6.9, "LDA": -6.7, "methods_agree_on_the_sign": "yes"}}, "r²SCAN+rVV10_structure_at_the_top_by_the_layered_hexagonal_structure": {"cell_A": [[10.192, 0.0, 0.0], [0.0, 11.769, 0.0], [0.0, 0.0, 8.671]], "fractional_positions": {"Al": "0.9968 0.0012 0.9466; 0.1507 0.2438 0.9842; 0.9931 0.1594 0.2176; 0.1719 0.4168 0.1894; 0.9988 0.0008 0.4991; 0.9942 0.1711 0.7283; 0.9895 0.5001 0.9801; 0.1583 0.9231 0.2284; 0.9985 0.4990 0.4676; 0.1660 0.7531 0.4752; 0.0020 0.6610 0.7269; 0.1649 0.9190 0.7179; 0.3309 0.1697 0.2314; 0.4926 0.4080 0.2345; 0.5104 0.7544 0.9756; 0.5128 0.9199 0.2175; 0.5055 0.7520 0.4693; 0.5082 0.9160 0.7262; 0.8291 0.2475 0.9818; 0.6568 0.1630 0.2480; 0.8357 0.2454 0.4646; 0.8408 0.7552 0.9511; 0.8485 0.9206 0.2073; 0.6672 0.5014 0.4649", "Ge": "0.1487 0.2517 0.4601; 0.1588 0.4150 0.7555; 0.0030 0.6715 0.2194; 0.6837 0.9905 0.4840; 0.6549 0.1699 0.6983; 0.8346 0.4165 0.7182; 0.6663 0.5001 0.9881; 0.8436 0.7571 0.4974; 0.6774 0.6649 0.7216", "Sc": "0.1595 0.7583 0.9706; 0.3344 0.9971 0.9757; 0.5011 0.2512 0.9816; 0.3355 0.9933 0.4691; 0.3233 0.1689 0.7112; 0.4951 0.4179 0.7199; 0.3397 0.6596 0.2035; 0.3220 0.4962 0.4691; 0.3349 0.6669 0.7303; 0.6890 0.0004 0.9543; 0.8345 0.4120 0.2295; 0.6795 0.6727 0.2270", "N": "0.0027 0.0051 0.2322; 0.1524 0.2511 0.2197; 0.9937 0.1685 0.4783; 0.1417 0.4060 0.4744; 0.0213 0.0164 0.7196; 0.1456 0.2610 0.7295; 0.9868 0.1649 0.9721; 0.1314 0.4044 0.9768; 0.0077 0.5124 0.2259; 0.1560 0.7539 0.2319; 0.0001 0.6637 0.4806; 0.1542 0.9114 0.4728; 0.9953 0.4971 0.7260; 0.1509 0.7544 0.7204; 0.9858 0.6574 0.9715; 0.1537 0.9275 0.9784; 0.3393 0.9950 0.2253; 0.4969 0.2446 0.2279; 0.2965 0.1650 0.4671; 0.5077 0.4376 0.4789; 0.3382 0.9833 0.7222; 0.5032 0.2452 0.7329; 0.3128 0.1714 0.9827; 0.5172 0.4240 0.9837; 0.3289 0.4851 0.2288; 0.5110 0.7600 0.2278; 0.3355 0.6832 0.4798; 0.5233 0.9108 0.4779; 0.3070 0.4934 0.7170; 0.5255 0.7492 0.7225; 0.3435 0.6970 0.9741; 0.5175 0.9104 0.9714; 0.6762 0.9984 0.2357; 0.8297 0.2394 0.2298; 0.6890 0.1516 0.4766; 0.8332 0.4168 0.4802; 0.6569 0.0121 0.7120; 0.8262 0.2567 0.7218; 0.6773 0.1705 0.9752; 0.8296 0.4172 0.9718; 0.6600 0.4967 0.2308; 0.8541 0.7560 0.2333; 0.6803 0.6688 0.4823; 0.8425 0.9123 0.4741; 0.6834 0.5055 0.7261; 0.8385 0.7332 0.7216; 0.6769 0.6652 0.9695; 0.8552 0.9066 0.9942"}}, "run_times": ["one route's r²SCAN+rVV10 relaxations and elastic bands in our DFT code, with starts and steps from PET-MAD (93 atoms): 887 s on 8 vCPUs (AMD EPYC).", "a search for paths with PET-MAD, and its r²SCAN+rVV10 saddles in our DFT code, 2 runs (93 atoms): 2,132 to 3,768 s each on 16 vCPUs (AMD EPYC).", "r²SCAN+rVV10 single points in our DFT code, with a search for lower electronic states and Bader charges (93 atoms): 387 s on 16 vCPUs (AMD EPYC).", "the phases, bands and saddle relaxed again in r²SCAN, in our DFT code, with steps from PET-MAD (93 atoms): 656 s on 8 vCPUs (AMD EPYC).", "r²SCAN single points in our DFT code, with a search for lower electronic states (93 atoms): 121 s on 16 vCPUs (AMD EPYC).", "the phases, bands and saddle relaxed again in PBEsol, in our DFT code, with steps from PET-MAD (93 atoms): 616 s on 8 vCPUs (AMD EPYC).", "PBEsol single points in our DFT code, with a search for lower electronic states (93 atoms): 60 s on 16 vCPUs (AMD EPYC).", "the phases, bands and saddle relaxed again in LDA, in our DFT code, with steps from PET-MAD (93 atoms): 522 s on 8 vCPUs (AMD EPYC).", "LDA single points in our DFT code, with a search for lower electronic states (93 atoms): 47 s on 16 vCPUs (AMD EPYC).", "HSE06 single points in our DFT code, with a search for lower electronic states (93 atoms): 35 s on one H200.", "r²SCAN+rVV10 single points in our DFT code, with a search for lower electronic states and Berry phases (93 atoms): 320 s on 16 vCPUs (AMD EPYC).", "r²SCAN single points in our DFT code, with a search for lower electronic states and Berry phases (93 atoms): 319 s on 16 vCPUs (AMD EPYC).", "PBEsol single points in our DFT code, with a search for lower electronic states and Berry phases (93 atoms): 90 s on 16 vCPUs (Intel Xeon).", "LDA single points in our DFT code, with a search for lower electronic states and Berry phases (93 atoms): 78 s on 16 vCPUs (AMD EPYC)."]}